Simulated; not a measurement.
{"formula": "TmPtAl", "space_group": "Pnma", "property": "surface energy and work function", "of": {"face": "(1 0 0)", "termination": "Tm, with Al at 0.77 Å beneath it as cut"}, "method": {"name": "r²SCAN on a slab", "program": "our DFT code", "known_error": "In our r²SCAN tests, work functions were 0.2 eV too low on average and up to 0.7 (37 faces of 16 crystals), and five elements' mean surface energies within 21% of measurement; compounds' are untested."}, "notes": ["The surface stress is rough: in our test on one face of a metal, it went from 0.8 to 1.9 N/m with the mesh and the thickness.", "The slab is bare and stoichiometric. A learned potential (PET-OMat) chose its cut and starting positions, from which r²SCAN relaxed it. A reconstruction may have been missed, and no other thickness was tried.", "The values leave out spin–orbit coupling.", "The remaining notes are on the crystal's structure and ground state.", "Tm is calculated as trivalent, with its 4f electrons held in the core, so their moment and levels are left out. Its PAW file is pslibrary's, regenerated with an added f projector that was set by agreement with VASP.", "The ground state's values with spin–orbit coupling are our DFT code's without it, plus the changes that VASP finds in r²SCAN, since our DFT code can't add it with our PAW files that hold 4f electrons in the core."], "caution": "The crystal's structure or ground state is in some doubt; see the notes after the results.", "values": {"surface_energy_J_per_m2": 1.55, "work_function_eV": 2.91, "tensile_surface_stress_averaged_over_directions_N_per_m": 1.5, "outer_atoms_move_out_from_slab_middle_A": {"Tm": -0.22}}, "structure": {"cell": {"a": 6.77, "b": 4.366, "c": 7.681}, "sites": [["Tm", "4c", 0.0292, 0.25, 0.1808], ["Pt", "4c", 0.2688, 0.25, 0.8817], ["Al", "4c", 0.1435, 0.25, 0.5626]], "relaxed_in": "r²SCAN", "starting_structure": "a calculated one from the Materials Project", "slab": {"atoms": 24, "thickness_A": 13.5, "surface_cell": {"a": 4.37, "b": 7.68, "gamma": 90.0}}}, "ground_state": {"method": "r²SCAN", "program": "our DFT code", "energy_above_hull_meV_per_atom": 0, "magnetic_order_without_4f_moments": "none"}, "notes_on_the_results": {"notes": ["The cut breaks 17.9 Tm–Al (3.16 to 3.21 Å), 11.9 Tm–Pt (3.01 Å), 11.9 Tm–Tm (3.55 Å), 6.0 Al–Al (3.08 Å) and 6.0 Pt–Al (2.57 Å) bonds per nm², for the two new faces together.", "The remaining notes are on the crystal's structure and ground state.", "Learned potentials relaxed some other structures of this formula and put them higher, and DFT didn't calculate them, so one may still be lower."]}, "run_times": {"this_property": ["The learned potential PET-OMat, first guess at the structure, which DFT may not use (12 atoms): 7 s on 4 vCPUs (AMD EPYC).", "The learned potential PET-OMat, screening and relaxations of candidate slabs, 3 runs (at most 112 atoms): from 40 s (1 face) to 4.8 min (13 faces) on 16 vCPUs (AMD EPYC), summing to 6.2 min.", "Our DFT code, r²SCAN relaxation in a fixed cell, 3 runs (cell with vacuum, 5 steps): from 54 s (24 atoms, 45 k-points) to 2.0 min (36 atoms, 36 k-points) on 16 vCPUs (Intel Xeon), summing to 4.1 min.", "Our DFT code, r²SCAN single point, 6 runs: from 27 s (12 atoms, 1,040 k-points) to 86 s (36 atoms, 78 k-points, cell with vacuum) on 16 vCPUs (Intel Xeon), summing to 5.1 min.", "Together these used 4.1 vCPU-hours.", "These runs were for 3 cuts of its faces together."]}}